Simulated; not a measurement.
{"formula": "La2YAu2Zn2Si4", "space_group": "Immm", "property": "optical response and colour of a metal", "method": {"name": "r²SCAN", "program": "dft", "known_error": "In our tests on 21 metals, its reflectance near 633 nm missed the measured one by 4 percentage points in the median, but by 19 to 28 in copper, TiN and AuAl₂, and in an earlier test by 38 in VN."}, "notes": ["The spectrum is that of independent particles, without local fields or spin–orbit coupling. The free electrons' damping isn't calculated, but taken as 0.1 eV. The transitions between bands are smeared by 0.1 eV, and their lifetimes, which would smooth peaks and dips, are left out.", "A reflectance is a flat surface's at normal incidence, and the colour is that of its mirror reflection in daylight. They and ε are means over polarisations. The film is free-standing and has that mean ε, and the sunlight is AM1.5G. The sphere is far smaller than the wavelength, and a value for a range is a mean over photon energy.", "r²SCAN misplaces the f levels of La, so the transitions from or to them are unreliable.", "The lowest plasmon is taken as the first energy at which ε₁ rises through zero with an ε₂ under 2, or under 5 if that zero is sharp. The strongest peak of energy loss can lie far higher. Over 8 eV ε₁ often grazes zero, so the plasmon can be many eV wide, and another zero could have counted. Its energy hasn't been tested against measurement."], "values": {"unscreened_plasma_energy_of_free_electrons_eV": 3.58, "least_unscreened_plasma_energy_over_polarisations_eV": 3.07, "polarisation_of_plasmon_and_onset": "along b", "lowest_plasmon_eV": 13.96, "interband_onset_eV": null, "reflectance_percent": {"450 nm": 48, "550 nm": 46, "633 nm": 47, "650 nm": 47}, "permittivity_at_633_nm": {"ε1": 4.9, "ε2": 17}, "interband_ε2": {"0.5 eV": 38, "0.75 eV": 28, "1 eV": 21, "1.25 eV": 17, "1.5 eV": 18, "2 eV": 17, "3 eV": 15, "5 eV": 8.8}, "colour_CIELAB": {"L*": 74, "a*": 1, "b*": -2, "C*": 2}, "sunlight_absorbed_by_an_opaque_piece_percent": 49, "daylight_through_a_10_nm_film_percent": 27, "width_of_hyperbolic_range_eV": 0.0, "absorption_of_a_small_sphere_in_water_um2_per_um3": {"400 to 700 nm": 14, "700 to 1350 nm": 6.6}, "mean_interband_ε2_from_800_to_2500_nm": 23}, "structure": {"cell": {"a": 4.236, "b": 4.299, "c": 24.69}, "sites": [["La", "4i", 0, 0, 0.1452], ["Y", "2b", 0, 0.5, 0.5], ["Au", "4j", 0.5, 0, 0.2506], ["Zn", "4i", 0, 0, 0.4067], ["Si", "4i", 0, 0, 0.3089], ["Si", "4j", 0.5, 0, 0.4529]], "relaxed_in": "r²SCAN", "starting_structure": "a calculated one from the Open Quantum Materials Database"}, "ground_state": {"method": "r²SCAN", "program": "dft", "energy_above_hull_meV_per_atom": 79, "magnetic_order": "none"}, "notes_on_the_results": {"notes": ["The free electrons' plasma energy is 3.58 eV (3.8 along a, 3.8 along b and 3.1 along c). The plasmon is given for light polarised along b, where the crystal conducts best. That polarisation's ε₁ first rises through zero at 0.92 eV, but with an ε₂ of 15 that is too damped to count as a plasmon. The lowest zero that is sharp, or has little loss, is the plasmon at 13.96 eV.", "For light polarised along b, the ε₂ of the transitions between bands is already over 1 at 0.3 eV, the lowest energy that is looked at, so no onset is given. A clear window, in which it stays under 1 just above the plasmon, is looked for only where the plasmon lies under 5 eV.", "At 633 nm, depending on the polarisation, it reflects 51% along a, 45% along b and 45% along c, a contrast of 6 points.", "The absorption of a small sphere of it in water has no strong, clear peak between 0.5 and 5 eV, but rises to 60 μm² per μm³ by 5 eV. The sphere's plasmon needs ε₁ near −3.5 and a small ε₂.", "From 3.52 eV to 4.81 eV, ε₁ is negative for one polarisation and positive for another, and that is the widest of several such stretches. But to count as hyperbolic it has to be larger in size than ε₂ in both, and no such range is 0.05 eV wide. Within that stretch it comes nearest at 4.32 eV, where ε is −2.6 + 10i along a, −0.21 + 10i along b and 2.3 + 9.6i along c."]}, "run_times": {"this_property": ["r²SCAN single point with independent-particle optics (11 atoms, 280 k-points, 151 bands, k·p interpolation between the k-points): 2.5 min on 4 vCPUs (AMD EPYC)."]}}